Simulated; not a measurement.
{"material": "Sb(0001) on ZrSi(210) (FeB structure)", "family": "metal films on silicides and a germanide", "design": {"metal": "Sb(0001)", "substrate": "ZrSi(210)"}, "interface": "Sb(0001) on ZrSi(210) (FeB structure)", "metal_structure": "α-arsenic", "model": "A clean film on a clean face, at 0 K. It is strained to a common cell with at least six of its atoms to a layer, and never to a smaller one or a multiple of that, even where the two lattices match, so it usually meets the face at many different sites. The work of adhesion is the work to part them, or twice the metal's surface energy if that is less. The contact angle follows from it by the Young–Dupré equation.", "method": "r²SCAN+rVV10 with PAW at 450 eV, in the DFT code. The learned potential PET-MAD searched for the face's reconstruction and the film's placing, and DFT relaxed the lowest that it found, with the ceramic's lower half held and the film's outer layers rigid. There is no dipole correction. Each material's crystal and surface energy, and an insulator's band edges, were calculated once beforehand, and aren't among this design's timed runs.", "check_against_measurements": {"summary": "No measurement of wetting was found for these crystals, so the values are unchecked. On insulating oxides and halides, the same method's changes were 0.73 J/m² off, against 0.84 for predicting none.", "properties": {}}, "warnings": ["To fit the cell, the film is strained by over 7% in one direction, far more than a thick film would hold. The work to part is that strained film's, while the metal's surface energy, which sets the contact angle and caps the work of adhesion, is the unstrained one."], "work_of_adhesion_J_per_m2": 0.6, "work_to_part_J_per_m2": 1.02, "work_to_part_before_sides_relax_J_per_m2": 1.2, "work_to_part_by_PET_MAD_J_per_m2": 0.85, "given_back_as_sides_relax_J_per_m2": {"film": 0.11, "ceramic": 0.07}, "contact_angle_degrees": 0, "metal_surface_energy_J_per_m2": 0.3, "ceramic_surface_energy_mean_of_both_faces_J_per_m2": 1.79, "first_layer_above_highest_ceramic_atom_angstrom": 2.31, "first_layer_to_nearest_ceramic_atom": {"Sb–Si": {"least_angstrom": 2.83, "mean_angstrom": 3.16, "film_atoms": 7, "film_atoms_near_the_least": 4, "near_means_within_angstrom": 0.35}, "Sb–Zr": {"least_angstrom": 2.91, "mean_angstrom": 3.02, "film_atoms": 7, "film_atoms_near_the_least": 7, "near_means_within_angstrom": 0.35}}, "in_the_top_angstrom_of_a_cell_of_the_bare_face": "4 Si and 4 Zr", "area_angstrom2": 109.4, "film_principal_strains": [0.0393, -0.0732], "angle_as_laid_between_film_shortest_in_plane_bond_and_face_shortest_repeat_degrees": 21.2, "k_mesh": [3, 3, 1], "crystals": ["ZrSi is indexed in Pnma, with a = 6.993 Å, b = 3.785 Å, c = 5.306 Å, as DFT relaxed it. It started from the Materials Project's entry mp-893, which PET-MAD relaxed first.", "Sb is indexed in R-3m, with a = 4.328 Å, c = 11.344 Å, as DFT relaxed it. It started from the Crystallography Open Database's entry 9009655, which PET-MAD relaxed first."], "structure_relaxed_by_PET_MAD": {"cell_angstrom": [[0.0, -10.612, 0.0], [10.306, -5.306, 0.0], [0.0, 0.0, 31.307]], "elements": ["Si", "Si", "Si", "Si", "Zr", "Zr", "Zr", "Zr", "Zr", "Zr", "Zr", "Zr", "Si", "Si", "Si", "Si", "Si", "Si", "Si", "Si", "Zr", "Zr", "Zr", "Zr", "Zr", "Zr", "Zr", "Zr", "Si", "Si", "Si", "Si", "Si", "Si", "Si", "Si", "Zr", "Zr", "Zr", "Zr", "Zr", "Zr", "Zr", "Zr", "Si", "Si", "Si", "Si", "Si", "Si", "Si", "Si", "Zr", "Zr", "Zr", "Zr", "Zr", "Zr", "Zr", "Zr", "Si", "Si", "Si", "Si", "Sb", "Sb", "Sb", "Sb", "Sb", "Sb", "Sb", "Sb", "Sb", "Sb", "Sb", "Sb", "Sb", "Sb", "Sb", "Sb", "Sb", "Sb", "Sb", "Sb", "Sb", "Sb", "Sb", "Sb", "Sb", "Sb", "Sb", "Sb", "Sb", "Sb", "Sb", "Sb", "Sb", "Sb", "Sb", "Sb", "Sb", "Sb", "Sb", "Sb", "Sb", "Sb"], "positions_angstrom": [[7.034, -8.714, 5.5], [7.034, -14.02, 5.5], [1.881, -9.858, 5.5], [1.881, -4.552, 5.5], [9.714, -8.608, 5.85], [9.714, -13.914, 5.85], [4.56, -9.964, 5.85], [4.56, -4.658, 5.85], [7.643, -5.972, 6.326], [7.643, -11.279, 6.326], [2.49, -7.293, 6.326], [2.49, -1.987, 6.326], [5.223, -7.263, 6.205], [5.223, -12.57, 6.205], [0.07, -6.003, 6.206], [0.07, -0.697, 6.206], [4.247, -8.65, 8.141], [4.247, -3.343, 8.141], [9.401, -9.922, 8.142], [9.401, -15.229, 8.142], [6.971, -8.613, 8.307], [6.971, -13.92, 8.307], [1.818, -9.958, 8.307], [1.818, -4.652, 8.307], [4.885, -5.969, 8.825], [4.885, -11.275, 8.825], [10.038, -7.297, 8.825], [10.038, -12.603, 8.825], [2.459, -7.232, 8.988], [2.459, -1.926, 8.988], [7.612, -6.033, 8.988], [7.612, -11.34, 8.988], [1.519, -8.679, 10.711], [1.522, -3.381, 10.704], [6.678, -9.88, 10.708], [6.664, -4.582, 10.707], [4.25, -8.61, 10.901], [4.249, -3.309, 10.879], [9.404, -9.965, 10.896], [9.396, -15.251, 10.876], [2.191, -5.959, 11.389], [2.2, -11.261, 11.389], [7.348, -7.307, 11.398], [7.353, -12.608, 11.396], [10.074, -7.262, 11.543], [10.068, -12.554, 11.601], [4.916, -6.024, 11.605], [4.926, -11.302, 11.566], [3.978, -9.913, 13.419], [3.936, -4.601, 13.375], [9.138, -8.645, 13.393], [9.104, -13.958, 13.419], [1.55, -8.628, 13.43], [1.537, -3.313, 13.417], [6.717, -9.932, 13.429], [6.662, -4.621, 13.415], [9.804, -5.932, 13.843], [9.75, -11.271, 14.007], [4.635, -7.294, 14.056], [4.585, -12.61, 13.897], [7.385, -7.159, 14.153], [7.246, -12.534, 14.18], [2.186, -6.033, 14.127], [2.152, -11.351, 14.164], [12.663, -24.189, 16.27], [14.526, -17.199, 16.722], [16.004, -20.842, 16.263], [18.904, -28.417, 16.698], [17.392, -24.948, 16.308], [20.305, -21.812, 16.738], [11.382, -20.182, 16.347], [15.303, -23.378, 17.472], [16.886, -27.086, 18.281], [18.33, -20.278, 18.103], [11.126, -22.505, 18.061], [19.714, -24.216, 18.09], [12.451, -15.78, 18.155], [13.969, -19.668, 17.986], [10.311, -14.469, 20.515], [11.784, -18.26, 20.515], [13.256, -22.05, 20.515], [16.201, -19.018, 20.515], [14.728, -25.84, 20.515], [17.673, -22.808, 20.515], [19.145, -26.598, 20.515], [12.765, -24.324, 22.026], [14.238, -17.502, 22.026], [15.71, -21.292, 22.026], [18.654, -28.872, 22.026], [17.182, -25.082, 22.026], [20.127, -22.05, 22.026], [11.293, -20.534, 22.026], [15.219, -23.566, 24.297], [16.692, -27.356, 24.297], [18.164, -20.534, 24.297], [10.802, -22.808, 24.297], [19.636, -24.324, 24.297], [12.274, -15.986, 24.297], [13.747, -19.776, 24.297], [10.311, -14.469, 25.807], [11.784, -18.26, 25.807], [13.256, -22.05, 25.807], [16.201, -19.018, 25.807], [14.728, -25.84, 25.807], [17.673, -22.808, 25.807], [19.145, -26.598, 25.807]]}, "structure_relaxed_by_DFT": {"cell_angstrom": [[0.0, -10.612, 0.0], [10.306, -5.306, 0.0], [0.0, 0.0, 31.307]], "elements": ["Si", "Si", "Si", "Si", "Zr", "Zr", "Zr", "Zr", "Zr", "Zr", "Zr", "Zr", "Si", "Si", "Si", "Si", "Si", "Si", "Si", "Si", "Zr", "Zr", "Zr", "Zr", "Zr", "Zr", "Zr", "Zr", "Si", "Si", "Si", "Si", "Si", "Si", "Si", "Si", "Zr", "Zr", "Zr", "Zr", "Zr", "Zr", "Zr", "Zr", "Si", "Si", "Si", "Si", "Si", "Si", "Si", "Si", "Zr", "Zr", "Zr", "Zr", "Zr", "Zr", "Zr", "Zr", "Si", "Si", "Si", "Si", "Sb", "Sb", "Sb", "Sb", "Sb", "Sb", "Sb", "Sb", "Sb", "Sb", "Sb", "Sb", "Sb", "Sb", "Sb", "Sb", "Sb", "Sb", "Sb", "Sb", "Sb", "Sb", "Sb", "Sb", "Sb", "Sb", "Sb", "Sb", "Sb", "Sb", "Sb", "Sb", "Sb", "Sb", "Sb", "Sb", "Sb", "Sb", "Sb", "Sb", "Sb", "Sb"], "positions_angstrom": [[7.034, -8.714, 5.5], [7.034, -14.02, 5.5], [1.881, -9.858, 5.5], [1.881, -4.552, 5.5], [9.714, -8.608, 5.85], [9.714, -13.914, 5.85], [4.56, -9.964, 5.85], [4.56, -4.658, 5.85], [7.643, -5.972, 6.326], [7.643, -11.279, 6.326], [2.49, -7.293, 6.326], [2.49, -1.987, 6.326], [5.223, -7.263, 6.205], [5.223, -12.57, 6.205], [0.07, -6.003, 6.206], [0.07, -0.697, 6.206], [4.247, -8.65, 8.141], [4.247, -3.343, 8.141], [9.401, -9.922, 8.142], [9.401, -15.229, 8.142], [6.971, -8.613, 8.307], [6.971, -13.92, 8.307], [1.818, -9.958, 8.307], [1.818, -4.652, 8.307], [4.885, -5.969, 8.825], [4.885, -11.275, 8.825], [10.038, -7.297, 8.825], [10.038, -12.603, 8.825], [2.459, -7.232, 8.988], [2.459, -1.926, 8.988], [7.612, -6.033, 8.988], [7.612, -11.34, 8.988], [1.479, -8.683, 10.702], [1.482, -3.387, 10.7], [6.636, -9.883, 10.699], [6.624, -4.591, 10.704], [4.205, -8.622, 10.907], [4.202, -3.325, 10.892], [9.358, -9.959, 10.899], [9.358, -15.251, 10.887], [2.13, -5.966, 11.39], [2.13, -11.272, 11.374], [7.277, -7.307, 11.389], [7.274, -12.611, 11.376], [10.003, -7.272, 11.542], [9.994, -12.556, 11.592], [4.846, -6.027, 11.6], [4.852, -11.31, 11.565], [3.893, -9.925, 13.416], [3.846, -4.608, 13.393], [9.046, -8.647, 13.392], [9.014, -13.965, 13.416], [1.456, -8.645, 13.414], [1.427, -3.322, 13.411], [6.624, -9.948, 13.4], [6.567, -4.621, 13.414], [9.714, -5.938, 13.852], [9.675, -11.273, 13.976], [4.545, -7.308, 14.046], [4.506, -12.615, 13.906], [7.304, -7.155, 14.149], [7.177, -12.544, 14.159], [2.098, -6.054, 14.128], [2.075, -11.37, 14.153], [12.526, -24.157, 16.22], [14.492, -17.175, 16.747], [16.014, -20.886, 16.255], [18.857, -28.429, 16.68], [17.349, -24.94, 16.266], [20.324, -21.787, 16.747], [11.406, -20.143, 16.364], [15.204, -23.406, 17.387], [16.88, -27.095, 18.289], [18.343, -20.261, 18.116], [11.082, -22.468, 18.07], [19.675, -24.204, 18.057], [12.439, -15.742, 18.174], [13.99, -19.685, 17.946], [10.314, -14.468, 20.463], [11.786, -18.258, 20.463], [13.259, -22.048, 20.463], [16.203, -19.016, 20.463], [14.731, -25.838, 20.463], [17.676, -22.806, 20.463], [19.148, -26.596, 20.463], [12.768, -24.322, 21.974], [14.24, -17.5, 21.974], [15.712, -21.29, 21.974], [18.657, -28.87, 21.974], [17.185, -25.08, 21.974], [20.13, -22.048, 21.974], [11.296, -20.532, 21.974], [15.222, -23.564, 24.245], [16.694, -27.354, 24.245], [18.166, -20.532, 24.245], [10.805, -22.806, 24.245], [19.639, -24.322, 24.245], [12.277, -15.984, 24.245], [13.749, -19.774, 24.245], [10.314, -14.468, 25.755], [11.786, -18.258, 25.755], [13.259, -22.048, 25.755], [16.203, -19.016, 25.755], [14.731, -25.838, 25.755], [17.676, -22.806, 25.755], [19.148, -26.596, 25.755]]}, "work_of_adhesion_is_capped": "The calculated work to part is larger than the metal's own work of cohesion, so the work of adhesion is the latter. The work to part is the interface's, and a margin of under about 0.1 J/m² doesn't settle which would break first.", "run_times": ["search of a film's placings with PET-MAD (106 atoms): 98 s on 16 vCPUs (AMD EPYC).", "r²SCAN+rVV10 relaxation of a slab, 5 runs (42 to 106 atoms): 31 to 328 s each on 16 vCPUs (AMD EPYC, Intel Xeon)."]}